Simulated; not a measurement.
{"formula": "TlHgCdCl5", "space_group": "C2/c", "property": "electric field gradients and quadrupole couplings", "method": {"name": "r²SCAN+rVV10", "program": "dft", "known_error": "These runs use's own PAW data, which differ from the ground state's."}, "notes": ["The gradients are for atoms at rest. Vzz is the tensor's principal value of largest size. A coupling is the size of eQVzz/h, for the isotope's tabulated quadrupole moment Q (Stone, IAEA, INDC(NDS)-0833, 2021). A site's number counts its element's sites in the structure's order.", "Spin–orbit coupling is left out, which can move the gradients at and beside Tl and Hg. In our tests it moved some heavy elements' by next to nothing, and Bi's in Bi₂Se₃ by over half.", "We haven't compared a gradient at Tl and Hg with measurement, so the known error doesn't cover it.", "The remaining notes are on the crystal's structure and ground state.", "Without spin–orbit coupling, the gap in r²SCAN+rVV10 of a halide of Tl or Pb is typically about 10% too narrow."], "caution": "Some of these results are doubtful; see the notes after them.", "structure": {"cell": {"a": 8.597, "b": 11.775, "c": 9.39, "beta": 109.31}, "sites": [["Tl", "4e", 0, 0.3447, 0.25], ["Hg", "4e", 0, 0.6693, 0.25], ["Cd", "4a", 0, 0, 0], ["Cl", "4e", 0, 0.0829, 0.25], ["Cl", "8f", 0.1223, 0.2015, 0.6002], ["Cl", "8f", 0.1908, 0.4331, 0.9724]], "relaxed_in": "r²SCAN+rVV10", "starting_structure": "a calculated one from the Alexandria database"}, "values": {"sites": {"Tl": {"Vzz_1e21_V_per_m2": 10.4, "asymmetry": 0.4}, "Hg": {"Vzz_1e21_V_per_m2": -12.9, "asymmetry": 0.7, "Vzz_axis": "at 35° to its shortest bond (to Cl)", "isotope": "201Hg", "quadrupole_coupling_size_MHz": 121, "highest_NQR_line_MHz": 65.2}, "Cd": {"Vzz_1e21_V_per_m2": -5.96, "asymmetry": 0.58}, "Cl1": {"Vzz_1e21_V_per_m2": 10.2, "asymmetry": 0.8, "isotope": "35Cl", "quadrupole_coupling_size_MHz": 20.2, "highest_NQR_line_MHz": 11.2}, "Cl2": {"Vzz_1e21_V_per_m2": 11.7, "asymmetry": 0.42, "isotope": "35Cl", "quadrupole_coupling_size_MHz": 23.1, "highest_NQR_line_MHz": 11.9}, "Cl3": {"Vzz_1e21_V_per_m2": 14.1, "asymmetry": 0.43, "isotope": "35Cl", "quadrupole_coupling_size_MHz": 27.9, "highest_NQR_line_MHz": 14.4}}}, "ground_state": {"method": "r²SCAN+rVV10", "program": "dft", "energy_above_hull_meV_per_atom": 55, "magnetic_order": "none"}, "notes_on_the_results": {"notes": ["Where the asymmetry is near 1, Vzz's sign and axis say little."]}, "run_times": {"this_property": ["r²SCAN+rVV10 single point with electric field gradients (16 atoms, 100 k-points): 26 s on 4 vCPUs (Intel Xeon)."]}}